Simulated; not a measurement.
{"formula": "CuMnS4", "space_group": "P2_1/c", "property": "band gap", "method": {"name": "HSE06, without phonons or spin–orbit coupling", "program": "dft", "known_error": "In our tests HSE06 left no gap in two magnets that are measured to have one of about 1 eV or more."}, "notes": ["The calculation keeps the crystal's symmetry, so it could miss a gap that needs orbitals or charges to order, or atoms to pair.", "The remaining notes are on the crystal's structure and ground state.", "Without a U, r²SCAN can turn an insulating sulfide or selenide with moments into a metal, as r²SCAN did GaV₄S₈ in our tests, though most such metals had no gap in HSE06 either.", "r²SCAN can give a metal moments that are too large, or that the real one lacks, and can choose the wrong order."], "values": {"band_gap_eV": 0.0}, "structure": {"cell": {"a": 5.876, "b": 5.91, "c": 5.925, "beta": 90.3}, "sites": [["Cu", "2a", 0, 0, 0], ["Mn", "2d", 0.5, 0, 0.5], ["S", "4e", 0.0968, 0.1025, 0.3985], ["S", "4e", 0.3929, 0.5981, 0.4025]], "relaxed_in": "r²SCAN", "starting_structure": "a guess, made by putting other elements into another crystal's structure, and relaxing or resizing it with learned potentials"}, "ground_state": {"method": "r²SCAN", "program": "dft", "energy_above_hull_meV_per_atom": 59, "band_gap_eV": 0.0, "magnetic_order": "ferromagnetic"}, "notes_on_the_results": {"notes": ["Neither spin has a gap at the Fermi level in HSE06."]}, "run_times": {"this_property": ["HSE06 single point with band energies, 2 runs (12 atoms, 90 k-points, bands at 9 k-points, spin-polarised): 66 to 71 s each on 16 vCPUs (AMD EPYC).", "PBEsol+U single point, 2 runs (12 atoms, 16 k-points, spin-polarised): 6 s each on 4 vCPUs (AMD EPYC).", "PBEsol+U search for the lowest filling of the orbitals (12 atoms, 16 k-points, spin-polarised, light settings): 8 s on 4 vCPUs (AMD EPYC).", "Together these used 38 vCPU-minutes."]}}